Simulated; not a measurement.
{"formula": "Cs3NiBr5", "space_group": "C2/m", "property": "magnetic ordering temperature, exchange couplings and magnons", "method": {"name": "r²SCAN+U+rVV10 (U = 2.4 eV on Ni) fit to collinear orders' energies, with a classical Monte Carlo", "program": "The DFT code and UppASD 6.0.2", "known_error": "On oxides and fluorides with a U it was mostly too low, and came within a quarter of the measured ordering temperature for 7 of 9 in our first test but only 1 of 11 in a second, where it gave 0.1 to 2 times the measured one, and it was far too high for a ferromagnetic iodide."}, "notes": ["These values belong to the calculated collinear order, which may well not be the real one, and another order would have others.", "The couplings are from the energies of collinear orders, with the relaxed crystal held. 14 runs were made, in cells of up to 36 atoms. The k-meshes have 8 to 16 points.", "The Curie–Weiss temperature is much rougher than an ordering temperature, and can have the wrong sign where couplings compete.", "With the same couplings, quantum spins S would have mean-field and Curie–Weiss temperatures (S + 1)/S times as large as these classical ones.", "With a U the couplings and magnons may still be too strong. Classical spins order too low, which can hide that in the temperature.", "The remaining notes are on the crystal's structure and ground state.", "In our tests on five chlorides and bromides, the gap in r²SCAN with a U was up to 1.5 eV too narrow.", "r²SCAN+U+rVV10 can choose the wrong magnetic order, or give one to a crystal that really has none.", "With a U, an order of the d orbitals can distort a crystal far more than it really does."], "caution": "Some of these results are doubtful; see the notes after them.", "structure": {"cell": {"a": 13.418, "b": 13.342, "c": 10.013, "beta": 131.03}, "sites": [["Cs", "4g", 0, 0.1589, 0], ["Cs", "4h", 0, 0.2523, 0.5], ["Cs", "4i", 0.3515, 0, 0.0184], ["Ni", "4i", 0.2336, 0, 0.4967], ["Br", "4e", 0.25, 0.25, 0], ["Br", "4i", 0.0031, 0, 0.6999], ["Br", "4i", 0.2989, 0, 0.3237], ["Br", "8j", 0.1594, 0.3574, 0.3125]], "relaxed_in": "r²SCAN+U+rVV10 (U = 2.4 eV on Ni)", "starting_structure": "a calculated one from the Alexandria database"}, "values": {"curie_temperature_K": null}, "ground_state": {"method": "r²SCAN+U+rVV10", "program": "dft", "energy_above_hull_meV_per_atom": 42, "magnetic_order": "ferromagnetic", "kind_of_order_is_decided_in_this_method": false}, "notes_on_the_results": {"notes": ["The fit is too poor for any of the figures below to be given as a value. Such a misfit comes from couplings of more than two spins, from orbitals that are filled differently in different orders, or from longer couplings than could be fitted.", "They are fitted to E = −Σ J e·e over pairs of unit vectors, so a positive J favours parallel spins. There are 5 couplings, out to 7.6 Å, which take in those of longer bonds. Of the couplings, 2 are too small to tell from none, and taken as none. The fit misses the energies by 0.01 meV per spin, where those energies span 0.11 meV per spin. The spins are Ni 2.0 μB, by the orders' net moments.", "The chief couplings in meV, each with the first atom's number of such neighbours: Ni–Ni +0.07 (1 at 6.31 Å), +0.02 (2 at 6.68 Å), −0.02 (1 at 7.51 Å).", "All of one atom's couplings add up to: Ni +0.08 meV.", "Cooled in UppASD, the model ends in another collinear order, 0.02 meV per spin below this order. That gain is 35.3% of the cooled state's energy. In that state the Ni–Ni pairs at 7.51 Å that are parallel in this order have a mean cosine of −1.00. The gain is under twice what the fit misses its own energies by, so it doesn't show which state is really lower.", "In a classical Monte Carlo (UppASD) the cooled state orders at 0.23 K, against 0.47 K in mean field. That state isn't the collinear order that was calculated. The Curie–Weiss temperature is +0.30 K for these classical spins.", "The remaining notes are on the crystal's structure and ground state.", "The crystal's relaxation began in space group I4/mcm with 18 atoms in the primitive cell, and didn't keep that symmetry.", "The magnetic order is undecided, since the lowest states are too close to rank with confidence.", "The gap depends on the order: in r²SCAN+U+rVV10 and on the same k-points, another state, with opposed spins and no net moment, has a gap that is 0.07 eV wider."]}, "run_times": {"this_property": ["r²SCAN+U+rVV10 single point, 14 runs (spin-polarised): from 13 s (18 atoms, 16 k-points) to 38 s (36 atoms, 12 k-points) on 16 vCPUs (Intel Xeon), summing to 6.4 min.", "UppASD, classical Heisenberg Monte Carlo temperature scan with the model's ground state (2 spins and 4 couplings per cell, supercells of some thousands of spins): 33 s on 16 vCPUs (AMD EPYC).", "Together these used 1.9 vCPU-hours."]}}